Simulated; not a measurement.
{"formula": "SrCoZn3", "space_group": "Pm-3m", "property": "optical response and colour of a metal", "method": {"name": "r²SCAN", "program": "dft", "known_error": "In our tests on 21 metals, its reflectance near 633 nm missed the measured one by 4 percentage points in the median, but by 19 to 28 in copper, TiN and AuAl₂, and in an earlier test by 38 in VN."}, "notes": ["The spectrum is that of independent particles, without local fields or spin–orbit coupling. The free electrons' damping isn't calculated, but taken as 0.1 eV. The transitions between bands are smeared by 0.1 eV, and their lifetimes, which would smooth peaks and dips, are left out.", "A reflectance is a flat surface's at normal incidence, and the colour is that of its mirror reflection in daylight. They and ε are means over polarisations. The film is free-standing and has that mean ε, and the sunlight is AM1.5G. The sphere is far smaller than the wavelength, and a value for a range is a mean over photon energy. The dip is the lowest clear local minimum from 390 to 750 nm, and its place is only rough.", "These are the figures of the magnetic order that is given, and can change much with that order. The plasma energy and colour can be far off if the moments are false.", "The lowest plasmon is taken as the first energy at which ε₁ rises through zero with an ε₂ under 2, or under 5 if that zero is sharp. The strongest peak of energy loss can lie far higher. Over 8 eV ε₁ often grazes zero, so the plasmon can be many eV wide, and another zero could have counted. Its energy hasn't been tested against measurement.", "The remaining notes are on the crystal's structure and ground state.", "r²SCAN puts the magnetic metals Cr, Fe and Co too low in energy beside many of their compounds, so one that has been made can seem unstable, most of all where that element is among its competing phases."], "caution": "The crystal's structure or ground state is in some doubt; see the notes after the results.", "structure": {"cell": {"a": 4.634}, "sites": [["Sr", "1a", 0, 0, 0], ["Co", "1b", 0.5, 0.5, 0.5], ["Zn", "3c", 0, 0.5, 0.5]], "relaxed_in": "r²SCAN", "starting_structure": "a calculated one from the Alexandria database"}, "values": {"unscreened_plasma_energy_of_free_electrons_eV": 3.45, "lowest_plasmon_eV": 12.46, "interband_onset_eV": null, "reflectance_percent": {"450 nm": 39, "550 nm": 49, "633 nm": 55, "650 nm": 54}, "permittivity_at_633_nm": {"ε1": -2.7, "ε2": 18}, "dip_in_reflectance": {"wavelength_nm": 480, "reflectance_percent": 36}, "interband_ε2": {"0.5 eV": 22, "0.75 eV": 13, "1 eV": 17, "1.25 eV": 19, "1.5 eV": 21, "2 eV": 16, "3 eV": 12, "5 eV": 6.0}, "plasmonic_quality_−ε1/ε2_at_633_nm": 0.15, "colour_CIELAB": {"L*": 75, "a*": 5, "b*": 11, "C*": 12}, "sunlight_absorbed_by_an_opaque_piece_percent": 50, "daylight_through_a_10_nm_film_percent": 36, "absorption_of_a_small_sphere_in_water_um2_per_um3": {"400 to 700 nm": 19, "700 to 1350 nm": 6.3}, "mean_interband_ε2_from_800_to_2500_nm": 17}, "ground_state": {"method": "r²SCAN", "program": "dft", "energy_above_hull_meV_per_atom": 126, "magnetic_order": "antiferromagnetic"}, "notes_on_the_results": {"notes": ["The mean ε₁ first rises through zero at 0.83 eV, but with an ε₂ of 15 that is too damped to count as a plasmon. The lowest zero that is sharp, or has little loss, is the plasmon at 12.46 eV.", "Up to 8 eV, the mean ε₂ of the transitions between bands has local peaks of 22 at 1.4 eV and 12 at 3.1 eV. It is already over 1 at 0.3 eV, the lowest energy that is looked at, so no onset is given. A clear window, in which it stays under 1 just above the plasmon, is looked for only where the plasmon lies under 5 eV.", "Between 0.5 and 5 eV, a small sphere of it in water absorbs with its most prominent peak at 2.36 eV, where its cross-section for each volume is 26 μm² per μm³ and ε is −1.0 + 8.9i. By 5 eV that cross-section has risen further, to 86. The sphere's plasmon needs ε₁ near −3.5 and a small ε₂.", "The remaining notes are on the crystal's structure and ground state.", "Only some starts reach its moments, and DFT often gives such a metal moments that the real one lacks, so this one's may not be real."]}, "run_times": {"this_property": ["r²SCAN single point with independent-particle optics (10 atoms, 432 k-points, 142 bands, k·p interpolation between the k-points, spin-polarised): 1.8 min on 4 vCPUs (AMD EPYC)."]}}